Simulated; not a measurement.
{"formula": "KTl2In3Br6", "space_group": "C2/m", "property": "effective masses", "method": {"name": "r²SCAN+rVV10 without spin–orbit coupling or phonons, as the bare bands' conductivity masses, averaged over each edge's carriers at 300 K", "program": "The DFT code and BoltzTraP2 26.3.1", "known_error": "In our tests against HSE06 with spin–orbit coupling, r²SCAN's mean masses were 8% off for the electrons of 12 semiconductors and 13% off for the holes of nine, which were mostly too light."}, "notes": ["A carrier's mass is the harmonic mean over directions.", "The distance to the next band is the least at one k-point, among the states within 0.1 eV of the edge.", "Spin–orbit coupling on its heavy atoms can change the masses markedly.", "Coordinates of k are in the reciprocal axes of the conventional cell.", "The remaining notes are on the crystal's structure and ground state.", "Without spin–orbit coupling, the gap in r²SCAN+rVV10 of a halide of Tl or Pb is typically about 10% too narrow.", "With spin–orbit coupling a gap in r²SCAN+rVV10 is usually too narrow, so it needn't be nearer the real one than the gap without."], "caution": "Some of these results are doubtful; see the notes after them.", "values": {"electron_mass_mₑ": 0.49, "electron_masses_by_direction_mₑ": {"along c": 0.4, "normal to the bc plane": 0.5, "along b": 0.6}, "electron_density_of_states_mass_mₑ": 1.2, "effective_density_of_conduction_states_at_300_K_per_cm3": 3.2e+19, "conduction_bottom_at": "near k = (0.55, 0.45, 0)", "distance_to_the_next_conduction_band_eV": 0.47, "hole_mass_mₑ": 0.8, "hole_masses_by_direction_mₑ": {"along b": 0.53, "along c": 0.61, "normal to the bc plane": 4.3}, "hole_density_of_states_mass_mₑ": 2.0, "effective_density_of_valence_states_at_300_K_per_cm3": 7e+19, "valence_top_at": "near k = (0.55, 0.45, 0)", "distance_to_the_next_valence_band_eV": 0.03}, "structure": {"cell": {"a": 18.843, "b": 4.879, "c": 8.779, "beta": 91.96}, "sites": [["K", "2a", 0, 0, 0], ["Tl", "4i", 0.3175, 0, 0.7456], ["In", "2c", 0, 0, 0.5], ["In", "4i", 0.3314, 0, 0.2445], ["Br", "4i", 0.1661, 0, -0.007], ["Br", "4i", 0.1675, 0, 0.5012], ["Br", "4i", 0.4962, 0, 0.2451]], "relaxed_in": "r²SCAN+rVV10", "starting_structure": "a calculated one from the Alexandria database"}, "ground_state": {"method": "r²SCAN+rVV10", "program": "dft", "energy_above_hull_meV_per_atom": 44, "magnetic_order": "none"}, "notes_on_the_results": {"notes": ["With spin–orbit coupling the conduction bottom is at Γ, so the electrons' masses may differ from these.", "The remaining notes are on the crystal's structure and ground state.", "The crystal's relaxation moved far from the starting structure."]}, "run_times": {"this_property": ["r²SCAN+rVV10 single point with band energies, 6 runs (12 atoms, 24 k-points): from 10 s (bands at 48 k-points) to 31 s (bands at 320 k-points) on 16 vCPUs (Intel Xeon), summing to 1.7 min.", "r²SCAN+rVV10 single point with band energies (12 atoms, 24 k-points, bands at 2 k-points): 10 s on 4 vCPUs (Intel Xeon).", "BoltzTraP2, band interpolation and Boltzmann transport (12 atoms, 5 bands, 675 irreducible k-points): 25 s on 4 vCPUs (AMD EPYC).", "Together these used 30 vCPU-minutes."]}}